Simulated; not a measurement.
{"material": "Y₂In on AlGaAs₂(110)", "family": "metallic compounds on III–V and II–VI semiconductors", "design": {"semiconductor": "AlGaAs2", "face": "(110)", "contact": "Y2In"}, "name": "Y₂In on AlGaAs₂(110)", "semiconductor": "AlGaAs2", "semiconductor_face": "(110)", "contact": "Y2In", "contact_structure": "relaxed from COD 1539401", "contact_space_group": "P6_3/mmc", "spin": "none, so any magnetic order is left out", "terminating_element": null, "segregated_element": null, "method": "Periodic cells of alternating semiconductor and contact, each with two interfaces and its own orientation of the contact, which takes the strain. The learned potential PET-MAD chose each cell's endings and arrangement. Our DFT code then relaxed all but the semiconductor's middle in r²SCAN (PAW, 480 eV). A barrier joins r²SCAN's Fermi level to the bulk's HSE06 band edges through the electrostatic potential in that middle, with spin–orbit coupling in the valence edge. It and the interface energy are means of the cell's two interfaces. The interface energy is against the bulk semiconductor and the strained contact, whose strain energy is the learned potential's, at the chemical potentials given, which are in the middle of any range that is left free, and against the pure element for any added atoms. That with no reservoir has each cell at the potentials that favour it least, of those that the two crystals allow with the difference between the two mixed elements held as given. A relaxation has settled once its forces are under 0.12 eV/Å and the next step promises under 0.03 eV, or once they are under 0.35 eV/Å and two steps have gained under 0.03 eV.", "check_against_measurements": {"summary": "This method failed its comparison with measurements on such contacts. Against 47 published barriers of cleanly laid contacts on III–V crystals, nearly all pure metals and two on an antimony-covered face, it was 0.30 eV off (root mean square), and 0.19 eV too low on average. The difference between two contacts on one crystal was 0.22 eV off, which is worse than the 0.17 eV of predicting none, though the difference between two semiconductors under one metal did beat that. These compounds, the ordered alloys and interface energies are unchecked. So these values are this method's, and aren't known to be a real contact's.", "properties": {}}, "notes": ["arsenic's chemical potential is against its layers as r²SCAN relaxed them, which lie much further apart than in grey arsenic", "every interface is clean and at 0 K; the search lets the outer 3 to 4 Å of each crystal mix, which for a reactive metal can take up most or all of the contact, as that may be only 11 Å thick", "the search is short and can miss the lowest arrangement, and the barriers have no image lowering or band bending", "the k-mesh is shifted to leave out the zone's centre, so states at a band's very edge aren't sampled; a negative barrier means that the Fermi level lies in the band, and its size is rough", "VASP supplied the band edges' small steps from the k-mesh to the true extrema, and the spin–orbit shift", "the two mixed elements' chemical potentials differ as the energies of formation of AlAs and GaAs do, or as nearly as the contact allows", "AlGaAs₂ is an ordered crystal, which stands for the alloy with equal parts", "a parent compound's calculated gap is 0.2 to 0.4 eV too narrow, so this crystal's is probably narrower than the real alloy's"], "caution": "Some of these results are doubtful; see the notes after them.", "electron_barrier_eV": 0.55, "hole_barrier_eV": 1.19, "hse06_band_gap_eV": 1.74, "interface_energy_J_per_m2": -1.42, "interface_energy_with_no_reservoir_J_per_m2": -1.07, "values_are": "means over the cells", "cells_without_a_result": 0, "barrier_standard_error_eV": 0.14, "barrier_standard_error_is": "from the 0.14 eV by which such a contact's cells usually scatter", "chemical_potentials_against_the_elements_eV": {"Al": -0.79, "Ga": -0.45, "As": -0.45, "Y": -0.38, "In": -0.76}, "cells": [{"contact_face": "(10-11)", "contact_strains_percent": [5.1, -2.4], "area_angstrom2": 91.0, "formula": "Al28As62Ga32In12Y32", "electron_barrier_eV": 0.55, "hole_barrier_eV": 1.19, "interface_energy_J_per_m2": -1.42, "rough_electron_barriers_at_the_semiconductors_upper_and_lower_faces_from_the_field_in_its_middle_eV": [0.67, 0.43], "k_mesh": [6, 2, 1], "largest_force_eV_per_angstrom": 0.074, "relaxation_settled": true, "thickest_mixed_layer_angstrom": 5.8, "contact_atoms": 44, "contact_atoms_over_3.6_angstrom_from_the_semiconductors": 10, "structure_from_the_learned_potential": {"lattice_angstrom": [[0.0, 5.667, 0.0], [-16.059, 0.0, 0.0], [-1.099, 2.463, 43.983]], "species": ["Ga", "In", "In", "As", "In", "Ga", "Y", "Ga", "As", "As", "In", "Y", "Y", "Y", "Y", "Y", "Ga", "Y", "As", "As", "As", "Y", "As", "As", "Al", "Al", "As", "Al", "Al", "As", "As", "As", "As", "Ga", "Ga", "As", "Ga", "Ga", "Al", "Al", "Al", "Al", "As", "As", "As", "As", "Ga", "As", "Ga", "As", "Ga", "As", "Ga", "As", "Al", "Al", "Al", "Al", "As", "As", "As", "As", "Ga", "As", "Ga", "As", "Ga", "As", "Ga", "As", "Al", "Al", "Al", "Al", "As", "As", "As", "As", "Ga", "As", "Ga", "As", "Ga", "As", "Ga", "As", "Al", "Al", "Al", "Al", "As", "As", "As", "As", "Ga", "As", "Ga", "As", "Ga", "As", "Ga", "As", "As", "As", "As", "As", "Al", "Al", "Al", "Al", "Ga", "Ga", "Ga", "As", "Ga", "As", "As", "As", "Al", "As", "Al", "As", "As", "As", "Al", "Al", "Y", "As", "Ga", "Y", "As", "Y", "Y", "Y", "As", "Y", "As", "Ga", "Y", "Ga", "Y", "Ga", "Y", "In", "In", "Y", "In", "In", "Y", "Y", "Y", "Y", "Y", "Y", "In", "In", "Y", "Y", "In", "In", "Y", "Y", "Y", "Y", "Y", "Y"], "cartesian_positions_angstrom": [[-12.78, 0.204, -19.008], [-6.707, 0.806, -18.517], [-14.714, 3.602, -18.791], [-2.1, 1.294, -18.559], [-9.514, 2.987, -17.829], [-4.908, 4.55, -17.682], [-4.184, 1.835, -16.75], [-7.582, 4.631, -16.63], [-0.029, 4.812, -16.815], [-11.793, 4.6, -16.803], [-2.721, 4.785, -16.045], [-0.453, 1.96, -16.273], [-12.062, 1.771, -16.331], [-7.649, 1.784, -15.622], [-9.868, 4.608, -14.6], [-5.558, 4.608, -14.386], [-2.612, 2.744, -14.325], [-14.085, 4.683, -14.691], [-10.082, 1.727, -14.236], [-14.281, 1.833, -14.436], [-5.162, 1.729, -14.004], [-2.218, 5.843, -13.167], [-7.961, 4.26, -12.254], [-12.035, 4.31, -12.305], [-10.054, 2.765, -12.037], [-14.003, 2.763, -12.133], [-15.978, 4.374, -12.157], [-1.992, 2.997, -11.897], [-6.008, 2.766, -11.888], [-4.095, 4.322, -11.764], [-10.038, 1.361, -10.058], [-1.967, 1.371, -10.047], [-14.007, 1.428, -10.082], [-12.044, 5.601, -10.184], [-8.053, 5.578, -10.126], [-6.098, 1.396, -9.922], [-15.962, 5.645, -10.045], [-4.076, 5.748, -9.837], [-10.056, 2.805, -8.039], [-14.012, 2.828, -8.035], [-1.974, 2.838, -8.02], [-6.07, 2.872, -7.969], [-12.035, 4.257, -8.091], [-8.069, 4.246, -8.054], [-16.029, 4.237, -8.046], [-4.006, 4.214, -7.971], [-12.044, 0.0, -6.022], [-14.051, 1.422, -6.022], [-8.029, 0.0, -6.022], [-10.037, 1.422, -6.022], [-4.015, 0.0, -6.022], [-6.022, 1.422, -6.022], [0.0, 0.0, -6.022], [-2.007, 1.422, -6.022], [-14.051, 2.833, -4.015], [-10.037, 2.833, -4.015], [-6.022, 2.833, -4.015], [-2.007, 2.833, -4.015], [-12.044, 4.245, -4.015], [-8.029, 4.245, -4.015], [-4.015, 4.245, -4.015], [0.0, 4.245, -4.015], [-12.044, 0.0, -2.007], [-14.051, 1.422, -2.007], [-8.029, 0.0, -2.007], [-10.037, 1.422, -2.007], [-4.015, 0.0, -2.007], [-6.022, 1.422, -2.007], [0.0, 0.0, -2.007], [-2.007, 1.422, -2.007], [-14.051, 2.833, 0.0], [-10.037, 2.833, 0.0], [-6.022, 2.833, 0.0], [-2.007, 2.833, 0.0], [-12.044, 4.245, 0.0], [-8.029, 4.245, 0.0], [-4.015, 4.245, 0.0], [0.0, 4.245, 0.0], [-12.044, 0.0, 2.007], [-14.051, 1.422, 2.007], [-8.029, 0.0, 2.007], [-10.037, 1.422, 2.007], [-4.015, 0.0, 2.007], [-6.022, 1.422, 2.007], [0.0, 0.0, 2.007], [-2.007, 1.422, 2.007], [-14.051, 2.833, 4.015], [-10.037, 2.833, 4.015], [-6.022, 2.833, 4.015], [-2.007, 2.833, 4.015], [-12.044, 4.245, 4.015], [-8.029, 4.245, 4.015], [-4.015, 4.245, 4.015], [0.0, 4.245, 4.015], [-12.044, 0.0, 6.022], [-14.051, 1.422, 6.022], [-8.029, 0.0, 6.022], [-10.037, 1.422, 6.022], [-4.015, 0.0, 6.022], [-6.022, 1.422, 6.022], [0.0, 0.0, 6.022], [-2.007, 1.422, 6.022], [-0.022, 4.208, 7.998], [-12.036, 4.23, 8.016], [-8.019, 4.247, 8.044], [-4.02, 4.266, 8.046], [-6.012, 2.837, 8.018], [-2.053, 2.827, 8.031], [-10.012, 2.834, 8.019], [-14.05, 2.821, 8.055], [-0.151, 5.679, 9.922], [-11.931, 5.685, 9.975], [-8.024, 5.66, 10.062], [-6.007, 1.379, 10.008], [-3.993, 5.605, 10.12], [-14.078, 1.287, 10.066], [-9.979, 1.469, 10.059], [-2.063, 1.489, 10.102], [-14.164, 2.998, 11.808], [-0.096, 4.415, 11.97], [-6.03, 2.856, 11.92], [-12.014, 4.192, 11.922], [-8.031, 4.396, 12.173], [-3.992, 4.299, 12.236], [-9.943, 2.776, 12.188], [-1.929, 2.787, 12.249], [-13.962, 5.808, 13.213], [-6.24, 1.71, 14.167], [-0.565, 1.324, 14.248], [-9.051, 0.662, 14.313], [-14.568, 2.802, 14.353], [-5.973, 4.593, 14.414], [-11.784, 3.227, 14.737], [-3.41, 1.463, 15.0], [-11.781, 0.388, 15.163], [-0.688, 4.327, 15.587], [-3.559, 4.281, 15.818], [-9.269, 3.322, 16.193], [-14.06, 0.962, 16.714], [-0.908, 1.674, 16.802], [-6.613, 2.271, 16.964], [-7.744, 5.18, 17.034], [-10.497, 0.698, 17.675], [-4.927, 5.546, 18.01], [-12.551, 3.497, 18.067], [-2.899, 3.017, 18.306], [-0.547, 5.684, 18.809], [-8.778, 3.271, 19.067], [-15.603, 2.94, 19.394], [-7.876, 0.405, 20.058], [-13.273, 0.264, 20.228], [-5.527, 3.185, 20.277], [-11.343, 3.217, 20.962], [-3.231, 0.177, 20.665], [-10.373, 0.405, 22.108], [-2.314, 3.002, 21.604], [-8.424, 3.228, 22.247], [-0.124, 0.351, 22.015], [-14.214, 3.064, 22.143], [-5.802, 0.504, 22.292], [-12.984, -0.227, 23.967], [-5.227, 3.372, 23.609], [-10.878, 2.657, 25.024], [-3.122, 0.795, 24.739], [-8.038, 0.365, 24.413], [-0.664, 3.304, 24.288]]}, "structure_relaxed_in_r2scan": {"lattice_angstrom": [[0.0, 5.667, 0.0], [-16.059, 0.0, 0.0], [-1.133, 2.43, 44.032]], "species": ["Ga", "In", "In", "As", "In", "Ga", "Y", "Ga", "As", "As", "In", "Y", "Y", "Y", "Y", "Y", "Ga", "Y", "As", "As", "As", "Y", "As", "As", "Al", "Al", "As", "Al", "Al", "As", "As", "As", "As", "Ga", "Ga", "As", "Ga", "Ga", "Al", "Al", "Al", "Al", "As", "As", "As", "As", "Ga", "As", "Ga", "As", "Ga", "As", "Ga", "As", "Al", "Al", "Al", "Al", "As", "As", "As", "As", "Ga", "As", "Ga", "As", "Ga", "As", "Ga", "As", "Al", "Al", "Al", "Al", "As", "As", "As", "As", "Ga", "As", "Ga", "As", "Ga", "As", "Ga", "As", "Al", "Al", "Al", "Al", "As", "As", "As", "As", "Ga", "As", "Ga", "As", "Ga", "As", "Ga", "As", "As", "As", "As", "As", "Al", "Al", "Al", "Al", "Ga", "Ga", "Ga", "As", "Ga", "As", "As", "As", "Al", "As", "Al", "As", "As", "As", "Al", "Al", "Y", "As", "Ga", "Y", "As", "Y", "Y", "Y", "As", "Y", "As", "Ga", "Y", "Ga", "Y", "Ga", "Y", "In", "In", "Y", "In", "In", "Y", "Y", "Y", "Y", "Y", "Y", "In", "In", "Y", "Y", "In", "In", "Y", "Y", "Y", "Y", "Y", "Y"], "cartesian_positions_angstrom": [[-12.718, 0.288, -19.058], [-6.698, 0.787, -18.597], [-14.74, 3.575, -18.716], [-2.107, 1.306, -18.583], [-9.612, 3.12, -17.825], [-4.987, 4.44, -17.762], [-4.222, 1.731, -16.787], [-7.583, 4.71, -16.637], [-0.097, 4.853, -16.696], [-11.92, 4.663, -16.62], [-2.821, 4.685, -16.083], [-0.468, 2.043, -16.295], [-12.097, 1.83, -16.376], [-7.692, 1.86, -15.714], [-9.919, 4.672, -14.545], [-5.59, 4.627, -14.372], [-2.668, 2.658, -14.378], [-14.125, 4.735, -14.581], [-10.071, 1.791, -14.262], [-14.266, 1.874, -14.412], [-5.223, 1.758, -14.064], [-2.153, 5.763, -13.3], [-7.946, 4.252, -12.226], [-12.015, 4.3, -12.247], [-10.025, 2.756, -12.035], [-13.98, 2.753, -12.106], [-15.975, 4.328, -12.103], [-2.005, 2.974, -11.931], [-5.978, 2.771, -11.898], [-4.069, 4.346, -11.799], [-10.017, 1.363, -10.049], [-1.957, 1.396, -10.04], [-13.998, 1.421, -10.062], [-12.027, 5.605, -10.155], [-8.027, 5.575, -10.128], [-6.073, 1.401, -9.933], [-15.969, 5.649, -10.05], [-4.048, 5.749, -9.867], [-10.038, 2.807, -8.045], [-14.011, 2.835, -8.04], [-1.966, 2.846, -8.024], [-6.055, 2.871, -7.987], [-12.023, 4.257, -8.069], [-8.055, 4.255, -8.042], [-16.024, 4.25, -8.034], [-3.998, 4.224, -7.977], [-12.044, 0.0, -6.022], [-14.051, 1.422, -6.022], [-8.029, 0.0, -6.022], [-10.037, 1.422, -6.022], [-4.015, 0.0, -6.022], [-6.022, 1.422, -6.022], [0.0, 0.0, -6.022], [-2.007, 1.422, -6.022], [-14.051, 2.833, -4.015], [-10.037, 2.833, -4.015], [-6.022, 2.833, -4.015], [-2.007, 2.833, -4.015], [-12.044, 4.245, -4.015], [-8.029, 4.245, -4.015], [-4.015, 4.245, -4.015], [0.0, 4.245, -4.015], [-12.044, 0.0, -2.007], [-14.051, 1.422, -2.007], [-8.029, 0.0, -2.007], [-10.037, 1.422, -2.007], [-4.015, 0.0, -2.007], [-6.022, 1.422, -2.007], [0.0, 0.0, -2.007], [-2.007, 1.422, -2.007], [-14.051, 2.833, 0.0], [-10.037, 2.833, 0.0], [-6.022, 2.833, 0.0], [-2.007, 2.833, 0.0], [-12.044, 4.245, 0.0], [-8.029, 4.245, 0.0], [-4.015, 4.245, 0.0], [0.0, 4.245, 0.0], [-12.044, 0.0, 2.007], [-14.051, 1.422, 2.007], [-8.029, 0.0, 2.007], [-10.037, 1.422, 2.007], [-4.015, 0.0, 2.007], [-6.022, 1.422, 2.007], [0.0, 0.0, 2.007], [-2.007, 1.422, 2.007], [-14.051, 2.833, 4.015], [-10.037, 2.833, 4.015], [-6.022, 2.833, 4.015], [-2.007, 2.833, 4.015], [-12.044, 4.245, 4.015], [-8.029, 4.245, 4.015], [-4.015, 4.245, 4.015], [0.0, 4.245, 4.015], [-12.044, 0.0, 6.022], [-14.051, 1.422, 6.022], [-8.029, 0.0, 6.022], [-10.037, 1.422, 6.022], [-4.015, 0.0, 6.022], [-6.022, 1.422, 6.022], [0.0, 0.0, 6.022], [-2.007, 1.422, 6.022], [-0.01, 4.222, 7.995], [-12.018, 4.239, 8.014], [-8.009, 4.253, 8.04], [-4.01, 4.271, 8.03], [-6.001, 2.842, 8.022], [-2.042, 2.832, 8.044], [-10.0, 2.833, 8.035], [-14.036, 2.838, 8.049], [-0.146, 5.698, 9.928], [-11.907, 5.682, 9.99], [-8.009, 5.666, 10.065], [-5.991, 1.381, 9.991], [-3.984, 5.605, 10.108], [-14.054, 1.301, 10.037], [-9.962, 1.479, 10.072], [-2.066, 1.499, 10.106], [-14.12, 3.03, 11.761], [-0.073, 4.396, 11.938], [-6.0, 2.848, 11.905], [-11.952, 4.168, 11.904], [-7.991, 4.387, 12.161], [-3.977, 4.284, 12.19], [-9.888, 2.741, 12.247], [-1.906, 2.79, 12.269], [-13.953, 5.835, 13.107], [-6.191, 1.703, 14.128], [-0.48, 1.292, 14.281], [-9.088, 0.511, 14.354], [-14.556, 2.792, 14.279], [-5.909, 4.579, 14.444], [-11.826, 3.233, 14.78], [-3.384, 1.485, 15.031], [-11.837, 0.411, 15.078], [-0.58, 4.295, 15.651], [-3.423, 4.315, 15.735], [-9.387, 3.261, 16.286], [-14.106, 0.938, 16.676], [-0.93, 1.653, 16.798], [-6.8, 2.062, 16.871], [-7.725, 5.027, 17.009], [-10.496, 0.546, 17.617], [-4.909, 5.597, 18.022], [-12.561, 3.458, 18.045], [-2.741, 3.195, 18.307], [-0.525, 5.744, 18.868], [-8.782, 3.171, 19.068], [-15.533, 2.991, 19.399], [-7.88, 0.33, 20.061], [-13.308, 0.3, 20.199], [-5.548, 3.169, 20.182], [-11.396, 3.229, 20.954], [-3.358, 0.308, 20.7], [-10.428, 0.395, 22.018], [-2.375, 3.112, 21.649], [-8.462, 3.171, 22.222], [-0.206, 0.355, 22.027], [-14.259, 3.13, 22.183], [-5.874, 0.608, 22.358], [-13.023, -0.047, 23.931], [-5.23, 3.479, 23.574], [-10.92, 2.746, 24.99], [-3.216, 0.785, 24.722], [-8.24, 0.306, 24.374], [-0.672, 3.255, 24.379]]}}], "notes_on_the_results": {"notes": ["in its cell the two crystals have mixed, so the interface isn't abrupt: the barrier there is that of the mixed layer found, and not of the contact's own crystal and face, and the interface energy includes the heat of that reaction, as far as this thin cell and short search let it go", "the search could add or remove atoms at the chemical potentials given, as if from a reservoir, and the interface energy includes what that gained; had the two crystals been their only source, with pure elements left over or the alloy's proportions shifted, the same cells would give −1.07 J/m², or less if those elements reacted in turn"]}, "run_times": ["structure search with the learned potential PET-MAD, 2 runs (166 to 198 atoms): 772 to 984 s each on 16 vCPUs (AMD EPYC).", "r²SCAN relaxation in our DFT code (166 atoms): 412 s on 16 vCPUs (Intel Xeon).", "r²SCAN single point in our DFT code (166 atoms): 373 s on 60 vCPUs (AMD EPYC)."]}